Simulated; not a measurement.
{"formula": "Sc3Ag2Al", "space_group": "P4/mmm", "property": "Bader charges", "method": {"name": "r²SCAN, with Bader's analysis of the density", "program": "our DFT code", "known_error": "In our tests on over 100 crystals, our DFT code's and VASP's mean charges of an element differed by 0.01 e in the median, and by about 0.3 e at most, in perchlorates, where our DFT code's match a calculation with all the electrons."}, "notes": ["Sites are numbered by element in the order of the structure's list, and are given only where an element's atoms differ by 0.05 e or more.", "A Bader charge is not an oxidation state: in a salt it's usually smaller, and in an alloy it also counts how the atoms share the space.", "Our own script averages the atoms' charges, and gives any maximum of the density on a bond between two like atoms of a non-metal or metalloid to those atoms.", "Electrons between the atoms, as in an electride, count as an atom's unless the density has a maximum there."], "structure": {"cell": {"a": 3.387, "c": 10.327}, "sites": [["Sc", "1a", 0, 0, 0], ["Sc", "2g", 0, 0, 0.3341], ["Ag", "2h", 0.5, 0.5, 0.1733], ["Al", "1d", 0.5, 0.5, 0.5]], "relaxed_in": "r²SCAN", "starting_structure": "a calculated one from the Open Quantum Materials Database"}, "values": {"mean_charges_e": {"Sc": 1.47, "Ag": -1.53, "Al": -1.35}, "charges_of_unlike_sites_e": {"Sc1": 1.55, "Sc2": 1.43}, "mean_basin_volumes_Å3": {"Sc": 12.3, "Ag": 27.5, "Al": 26.6}}, "ground_state": {"method": "r²SCAN", "program": "our DFT code", "energy_above_hull_meV_per_atom": 0, "magnetic_order": "none"}, "run_times": {"this_property": ["Our DFT code, r²SCAN single point with Bader charges (6 atoms, 726 k-points): 11 s on 4 vCPUs (AMD EPYC)."]}}